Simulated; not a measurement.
{"material": "amorphous SiO₂/largely crystalline HfO₂ with an oxide layer of 50% Dy and 50% Hg", "family": "dipole layers between amorphous silica and largely crystalline hafnia", "design": {"dopant": "Hg", "codopant": "Dy", "share": 50}, "added_cations_1e14_per_cm2": {"Dy": 3.63, "Hg": 3.63}, "method": "Learned potentials made this structure. NEP89 quenched the two films, and PET-MAD relaxed them, and then, with every mass set to 25 u, melted the middle of the stack at 5000 K, held it at 3200 K for 4.5 ps, cooled it to 1400 K in 9 ps and then to 100 K, and relaxed it. r²SCAN in our DFT code at 500 eV (PAW, Γ point, dipole correction) then relaxed it for up to 12 steps, towards 0.12 eV/Å. Atoms tagged 0 stayed where the potentials put them, and those tagged 2 moved as one body. The undoped stacks' and crystalline oxides' values were calculated beforehand in our DFT code, with the same PAW files. A threshold shift is the vacuum step of a blank, which is the same stack with a layer of HfO₂, less this stack's. The learned potential is poor for open 4f shells, so it melted Y in place of Dy, and only the DFT relaxation tells the two apart. There Dy is trivalent, with its 4f electrons held in the core, so their levels are left out of the gap.", "check_against_measurements": "This method missed its check: for six elements, differences between mean shifts were 0.32 V off, where 0.25 was allowed and predicting no change gives 0.44. That supports a large change's direction, and not its size. The other quantities are unchecked. Measured with Dy alone, in other stacks: about −0.25 V from a 1 nm cap, of which an unknown share reached the interface (Van Elshocht et al., Journal of Vacuum Science and Technology B 27, 209, 2009). No measured shift was compared for Hg.", "limits": "There is no silicon channel, gate metal or fixed charge, and the layer was put at the interface by hand. The potentials have no explicit long-range electrostatics. PET-MAD's energies favour large dipoles more than r²SCAN's do, so it probably exaggerates differences between layers. The slab's free faces can set its gap. The melt's height is fixed by an assumed volume for each oxide, which the added thickness mostly repeats.", "note": "This is one small glass. Its step scatters from glass to glass by 0.6 to 1.2 V, depending on the layer, so only the mean of many is a prediction. A state's shares are as our DFT code divides it among the atoms, and another division would give other shares.", "caution": "Some of these results are doubtful; see the notes after them.", "zero_of_the_shifts": "The blank only adds HfO₂ to HfO₂, which should shift nothing, yet its vacuum step lies 0.26 ± 0.05 V from that of the stack with no layer, for an unknown cause. So the zero of these shifts is unsure by about that much, and those from the blank were mostly more negative than the measured ones.", "r2SCAN": {"vacuum_step_hafnia_less_silica_eV": -0.37, "slab_gap_eV": 0.316, "highest_filled_state_shares": {"O": 0.96, "Si": 0.0, "Hf": 0.04, "Hg": 0.0, "Dy": 0.0}, "lowest_empty_state_shares": {"O": 0.5, "Si": 0.01, "Hf": 0.02, "Hg": 0.46, "Dy": 0.0}, "threshold_shift_V": -1.092, "largest_force_left_eV_per_angstrom": 0.443, "dopants": {"Dy": {"effective_coordination_number": 5.15, "oxygen_bond_angstrom": 2.271, "share_of_its_oxygens_on_Si": 0.56, "share_of_its_oxygens_on_Hf": 0.44}, "Hg": {"effective_coordination_number": 3.12, "oxygen_bond_angstrom": 2.185, "share_of_its_oxygens_on_Si": 0.15, "share_of_its_oxygens_on_Hf": 0.85}}, "Si_O_Si_bridges": 42, "oxygens_on_one_Si": 12, "O_O_bonds": 0}, "structure_from_the_learned_potentials": {"cell_angstrom": [10.5, 10.5, 29.0], "elements": "O Si O O O O O O O O O O O Si Si Si O O Si Si O O O O Si Si O Si Si O Si O Si O O O O Si O Si Si O O O Si O O O O O Si O O O O O O O Si O Si O Si O O Si Si Si Si O O O Hf O O Hf Hf O O O O O O O O O O O O Hf O O O Hf O Hf O O O O O O Hf O Hf O O Hf Hf Hf O O Hf O O O Hf Hf O O O O Hf O Hf Hf O Hf O Hf O Hf O O Hf Hf O O O Hf O O O Hf O O Hg O Dy O O O O Hg O Hg O Dy Dy O Dy Hg", "tags": "011001110001000011001101111100011001001110000010100101100001111000110011111211222221112122211112112122211122112122221122112121221122211222111212111111111111111111", "positions_angstrom": [[9.02, 7.674, 6.023], [4.815, 7.221, 11.378], [3.475, 7.451, 10.457], [6.569, 7.898, 8.632], [5.704, 0.952, 7.674], [10.172, 4.715, 12.429], [4.299, 10.354, 10.556], [2.621, 1.828, 9.586], [7.184, 9.766, 6.085], [5.627, 4.313, 5.456], [6.888, 3.154, 7.341], [1.549, 3.274, 11.576], [9.786, 10.264, 5.982], [10.114, 6.482, 6.361], [3.222, 9.884, 6.303], [6.782, 3.162, 5.713], [6.832, 5.969, 15.146], [9.856, 7.356, 12.599], [4.653, 4.762, 6.722], [9.652, 3.538, 5.997], [5.724, 6.231, 10.395], [0.667, 7.682, 10.312], [3.261, 10.345, 7.855], [5.842, 2.665, 9.742], [2.907, 10.051, 11.39], [2.034, 6.943, 9.916], [6.695, 3.937, 17.631], [9.984, 8.29, 11.228], [9.175, 4.836, 8.619], [6.327, 1.685, 5.222], [5.993, 0.391, 6.15], [7.004, 10.096, 9.969], [7.694, 0.869, 18.499], [0.166, 2.249, 5.856], [3.303, 5.57, 6.298], [8.574, 7.981, 10.428], [5.41, 5.811, 7.688], [2.508, 6.942, 6.715], [1.917, 9.868, 10.105], [5.808, 2.656, 11.409], [7.74, 8.814, 9.315], [2.224, 7.022, 8.307], [3.272, 8.268, 6.222], [9.987, 6.098, 7.953], [8.67, 9.215, 6.513], [1.891, 0.118, 5.681], [10.166, 9.81, 11.603], [4.352, 3.371, 7.559], [6.088, 1.069, 11.868], [10.084, 5.055, 5.55], [0.534, 0.724, 6.385], [9.959, 4.32, 9.925], [1.067, 7.062, 6.003], [2.534, 0.979, 12.098], [6.711, 3.715, 12.181], [8.748, 9.251, 8.135], [8.274, 3.358, 5.141], [9.363, 3.619, 7.58], [5.638, 2.512, 8.147], [4.135, 3.022, 11.654], [5.813, 10.148, 11.064], [2.97, 8.958, 12.494], [0.542, 4.496, 11.123], [4.597, 10.316, 5.582], [0.81, 0.624, 8.014], [6.348, 6.304, 8.888], [2.73, 2.268, 11.15], [0.353, 7.08, 13.926], [2.168, 0.381, 8.904], [7.698, 5.417, 8.883], [5.717, 8.604, 11.664], [1.768, 5.468, 10.58], [8.732, 4.223, 19.459], [6.129, 9.232, 15.211], [2.101, 5.504, 16.694], [1.864, 0.677, 23.426], [1.705, 9.259, 19.496], [4.11, 4.67, 18.211], [3.613, 7.076, 23.858], [3.613, 9.883, 23.799], [7.112, 9.885, 23.806], [7.114, 1.826, 23.857], [3.613, 4.633, 23.804], [6.898, 3.588, 20.187], [3.508, 10.408, 15.254], [3.608, 8.91, 20.197], [8.853, 4.68, 21.85], [2.374, 6.263, 19.517], [8.862, 7.401, 22.042], [8.862, 0.679, 23.429], [5.362, 9.928, 21.845], [3.736, 3.239, 20.238], [8.579, 10.074, 18.754], [3.237, 6.795, 17.74], [8.33, 6.11, 19.464], [1.863, 5.928, 23.431], [8.415, 3.787, 14.821], [5.244, 7.344, 18.466], [8.852, 9.928, 21.844], [9.775, 4.11, 17.738], [7.111, 4.636, 23.812], [5.362, 4.68, 21.849], [5.364, 0.678, 23.43], [4.582, 4.327, 15.12], [5.331, 3.007, 18.844], [1.867, 3.164, 18.038], [3.613, 1.824, 23.856], [0.114, 3.264, 22.33], [0.172, 2.101, 18.307], [2.162, 4.369, 19.67], [1.861, 4.675, 21.848], [6.116, 2.064, 14.907], [3.615, 8.513, 22.328], [1.864, 2.149, 22.039], [5.363, 7.401, 22.045], [1.86, 9.924, 21.843], [5.396, 9.461, 19.523], [6.275, 7.577, 16.273], [0.111, 9.883, 23.796], [0.114, 7.076, 23.856], [9.86, 6.143, 14.784], [0.034, 8.369, 20.074], [0.114, 8.513, 22.326], [1.169, 0.533, 18.955], [7.113, 3.269, 22.333], [8.664, 8.103, 19.141], [7.115, 7.077, 23.859], [3.614, 3.264, 22.33], [6.264, 0.972, 19.382], [3.199, 3.774, 16.507], [0.115, 1.824, 23.855], [8.862, 5.93, 23.434], [5.366, 2.151, 22.044], [7.004, 8.478, 20.219], [5.412, 0.436, 16.041], [5.364, 5.929, 23.434], [8.863, 2.152, 22.042], [0.112, 4.634, 23.802], [0.121, 1.82, 16.33], [6.541, 3.95, 15.662], [0.191, 3.546, 20.123], [1.863, 7.398, 22.041], [0.803, 8.53, 14.536], [7.113, 8.518, 22.33], [7.201, 0.999, 16.98], [2.013, 3.517, 14.89], [9.936, 10.224, 13.714], [4.468, 2.173, 17.19], [0.022, 4.283, 15.728], [5.061, 9.8, 17.669], [4.261, 7.224, 16.006], [7.923, 7.83, 17.351], [8.701, 2.082, 18.931], [5.834, 5.918, 19.93], [2.138, 8.45, 17.771], [8.113, 1.296, 14.49], [4.483, 6.479, 12.759], [3.262, 4.724, 13.36], [3.087, 8.276, 14.462], [1.817, 6.378, 13.698], [8.254, 5.265, 13.232], [1.8, 0.816, 15.759]]}, "structure_after_r2SCAN": {"cell_angstrom": [10.5, 10.5, 29.0], "elements": "O Si O O O O O O O O O O O Si Si Si O O Si Si O O O O Si Si O Si Si O Si O Si O O O O Si O Si Si O O O Si O O O O O Si O O O O O O O Si O Si O Si O O Si Si Si Si O O O Hf O O Hf Hf O O O O O O O O O O O O Hf O O O Hf O Hf O O O O O O Hf O Hf O O Hf Hf Hf O O Hf O O O Hf Hf O O O O Hf O Hf Hf O Hf O Hf O Hf O O Hf Hf O O O Hf O O O Hf O O Hg O Dy O O O O Hg O Hg O Dy Dy O Dy Hg", "tags": "011001110001000011001101111100011001001110000010100101100001111000110011111211222221112122211112112122211122112122221122112121221122211222111212111111111111111111", "positions_angstrom": [[9.02, 7.674, 6.023], [4.772, 7.137, 11.325], [3.454, 7.43, 10.41], [6.569, 7.898, 8.632], [5.704, 0.952, 7.674], [10.191, 4.505, 12.459], [4.222, 10.262, 10.589], [2.669, 1.805, 9.574], [7.184, 9.766, 6.085], [5.627, 4.313, 5.456], [6.888, 3.154, 7.341], [1.637, 3.285, 11.516], [9.786, 10.264, 5.982], [10.114, 6.482, 6.361], [3.222, 9.884, 6.303], [6.782, 3.162, 5.713], [6.777, 5.432, 14.875], [9.784, 7.138, 12.596], [4.653, 4.762, 6.722], [9.652, 3.538, 5.997], [5.719, 6.169, 10.385], [0.65, 7.744, 10.381], [3.261, 10.345, 7.855], [5.85, 2.623, 9.74], [2.804, 9.976, 11.397], [1.988, 6.952, 9.907], [6.602, 3.245, 17.28], [9.921, 8.175, 11.325], [9.175, 4.836, 8.619], [6.327, 1.685, 5.222], [5.993, 0.391, 6.15], [6.96, 10.055, 9.965], [7.656, 0.046, 18.066], [0.166, 2.249, 5.856], [3.303, 5.57, 6.298], [8.562, 7.997, 10.44], [5.41, 5.811, 7.688], [2.508, 6.942, 6.715], [1.817, 9.893, 10.1], [5.794, 2.549, 11.376], [7.738, 8.808, 9.3], [2.224, 7.022, 8.307], [3.272, 8.268, 6.222], [9.987, 6.098, 7.953], [8.67, 9.215, 6.513], [1.891, 0.118, 5.681], [9.976, 9.691, 11.924], [4.352, 3.371, 7.559], [6.075, 0.963, 11.831], [10.084, 5.055, 5.55], [0.534, 0.724, 6.385], [9.918, 4.315, 9.948], [1.067, 7.062, 6.003], [2.487, 0.925, 12.092], [6.734, 3.551, 12.177], [8.748, 9.251, 8.135], [8.274, 3.358, 5.141], [9.363, 3.619, 7.58], [5.638, 2.512, 8.147], [4.159, 2.915, 11.652], [5.749, 10.043, 11.035], [2.674, 8.831, 12.435], [0.537, 4.446, 11.121], [4.597, 10.316, 5.582], [0.81, 0.624, 8.014], [6.348, 6.304, 8.888], [2.748, 2.199, 11.141], [0.289, 6.815, 13.929], [2.168, 0.381, 8.904], [7.698, 5.417, 8.883], [5.656, 8.515, 11.645], [1.677, 5.49, 10.554], [8.663, 3.416, 19.024], [5.946, 8.562, 14.685], [2.057, 4.776, 16.275], [1.782, -0.24, 22.958], [1.615, 8.535, 19.104], [3.987, 3.875, 17.858], [3.53, 6.158, 23.39], [3.53, 8.965, 23.33], [7.029, 8.967, 23.338], [7.032, 0.909, 23.388], [3.531, 3.716, 23.335], [6.857, 2.722, 19.748], [3.644, 9.926, 14.939], [3.534, 8.068, 19.708], [8.771, 3.762, 21.382], [2.157, 5.39, 19.052], [8.78, 6.484, 21.574], [8.78, -0.238, 22.96], [5.279, 9.01, 21.376], [3.621, 2.306, 19.76], [8.508, 9.28, 18.463], [3.15, 6.045, 17.417], [8.212, 5.289, 18.967], [1.781, 5.01, 22.962], [8.456, 3.362, 14.518], [5.148, 6.552, 18.078], [8.77, 9.011, 21.376], [9.729, 3.294, 17.258], [7.029, 3.718, 23.344], [5.28, 3.762, 21.381], [5.282, -0.239, 22.962], [4.568, 3.717, 14.839], [5.266, 2.186, 18.516], [1.739, 2.344, 17.491], [3.531, 0.906, 23.388], [0.032, 2.347, 21.862], [0.038, 1.308, 17.788], [2.052, 3.501, 19.235], [1.778, 3.758, 21.38], [6.134, 1.534, 14.577], [3.533, 7.596, 21.859], [1.782, 1.232, 21.57], [5.281, 6.483, 21.577], [1.778, 9.007, 21.375], [5.345, 8.607, 19.107], [6.108, 7.082, 16.027], [0.029, 8.966, 23.328], [0.032, 6.158, 23.388], [9.797, 5.861, 14.765], [-0.006, 7.536, 19.606], [0.032, 7.595, 21.858], [1.055, -0.21, 18.488], [7.031, 2.352, 21.865], [8.619, 7.294, 18.722], [7.032, 6.16, 23.39], [3.532, 2.347, 21.862], [6.18, 0.172, 18.86], [3.183, 3.006, 16.15], [0.033, 0.907, 23.387], [8.78, 5.012, 22.965], [5.283, 1.234, 21.576], [6.91, 7.588, 19.766], [5.542, -0.197, 15.664], [5.282, 5.011, 22.966], [8.781, 1.235, 21.574], [0.03, 3.716, 23.333], [-0.026, 0.789, 15.705], [6.508, 3.47, 15.366], [0.117, 2.634, 19.614], [1.781, 6.481, 21.572], [0.757, 8.245, 14.547], [7.03, 7.601, 21.862], [7.362, 0.141, 16.486], [1.977, 2.928, 14.517], [10.08, 10.03, 13.929], [4.474, 1.394, 16.798], [0.12, 3.917, 15.385], [5.277, 8.892, 17.148], [4.163, 6.456, 15.629], [7.855, 7.162, 16.936], [8.61, 1.307, 18.45], [5.815, 5.079, 19.518], [2.117, 7.731, 17.376], [8.036, 1.278, 13.705], [4.363, 6.377, 12.677], [3.205, 4.499, 13.317], [3.2, 7.858, 14.253], [1.722, 6.1, 13.626], [8.202, 5.082, 13.152], [1.942, 0.226, 15.451]]}, "notes_on_the_results": {"known_limit": "Where our DFT code holds a lanthanide's 4f shell in the core, it uses pslibrary's PAW files with an added f projector. That projector was set by agreement with VASP, so a repeat in VASP isn't wholly independent. "}, "run_times": ["melt and quench of 2 cells with the learned potential PET-MAD, 64 runs (162 atoms): 2,277 to 5,205 s each on 4 vCPUs (AMD EPYC, Intel Xeon).", "r²SCAN relaxation in our DFT code, 122 runs (162 atoms): 187 to 1,549 s each on 16 vCPUs (AMD EPYC, Intel Xeon).", "HSE06 single point in our DFT code, 3 runs (162 atoms): 560 to 1,473 s each on 16 vCPUs (AMD EPYC, Intel Xeon)."]}